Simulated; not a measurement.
{"formula": "Ca5NbN5", "space_group": "Cm", "property": "relaxed structure and formation energy", "method": {"name": "r²SCAN", "program": "dft", "known_error": "On compounds other than oxides and halides in our tests, it missed measured formation enthalpies by 0.06 eV per atom and volumes by 1.6% on average. Its competing phases and elements may have used any of our builds. Put on one zero, their energies agreed within 0.13 meV per atom in nine of ten, but about one magnetic run in fifty ended in another state."}, "notes": ["A learned potential took the relaxation's first steps, and DFT finished it. No distortion of lower symmetry was looked for, except any that an order of spins or orbitals brings, so the crystal may be unstable against one.", "The hull is built from a list of measured and predicted phases of these elements, in the same method. Most of those were relaxed by a learned potential and then loosely by DFT, which in a few left the potential's cell as it was.", "In our tests the cohesive energies of 22 transition metals missed by 0.4 eV per atom on average, and a compound carries its elements' errors in proportion.", "A label such as Ca1 counts that element's sites, in the structure's order.", "The formation energy is relative to fcc Ca, bcc Nb and N₂ molecules.", "The relaxed crystal is itself among the listed phases, one from the Materials Project."], "values": {"formation_energy_eV_per_atom": -1.253, "energy_above_hull_meV_per_atom": 18, "cohesive_energy_eV_per_atom": 4.96, "band_gap_eV": 1.01, "gap_is_direct": false, "least_direct_gap_eV": 1.04, "density_g_per_cm3": 3.36, "volume_Å3_per_atom": 16.31, "magnetic_order": "none", "dimensions_of_bonding": 3, "is_polar": true, "nearest_neighbours_Å": {"Nb–N": 1.92, "Ca–N": 2.3}, "neighbours": {"Ca1": "6 N (5 at 2.37 to 2.54 and 1 at 2.92 Å) [CaN₆ octahedron, uneven bonds, angles 78 to 98°]", "Ca2 and Ca7": "4 N at 2.31 to 2.50 Å [CaN₄, with angles of 93 to 125°]", "Ca3": "5 N (1 at 2.46, 3 at 2.51 and 1 at 2.52 Å) [distorted CaN₅ trigonal bipyramid]", "Ca4 and Ca5": "5 N at 2.50 to 2.64 Å [more N from 3.34 Å]", "Ca6": "5 N at 2.30 to 2.61 Å [distorted CaN₅ square pyramid]", "Nb1 and Nb2": "4 N at 1.92 to 2.00 Å [NbN₄ tetrahedron, angles 102 to 119°]", "N1": "6 Ca at 2.30 to 2.59 Å", "N2": "6 Ca at 2.31 to 2.64 Å", "N3 and N6": "1 Nb at 1.92 Å and 3 Ca at 2.33 to 2.52 Å", "N4, N7 and N8": "1 Nb at 1.97 to 2.00 Å and 5 Ca at 2.44 to 2.54 Å", "N5": "1 Nb at 1.98 Å and 5 Ca (2 at 2.46, 2 at 2.61 and 1 at 2.92 Å)"}, "shortest_distances_of_other_pairs_Å": {"Ca–Nb": 3.07, "Ca–Ca": 3.24}, "lowest_mixture_of_other_formulas": [{"formula": "Ca2NbN3", "space_group": "Cmc2_1", "share_of_atoms": 0.545, "formation_energy_eV_per_atom": -1.413, "structure_is_from": "our own calculations"}, {"formula": "Ca3N2", "space_group": "Ia-3", "share_of_atoms": 0.455, "formation_energy_eV_per_atom": -0.953, "structure_is_from": "the Materials Project"}], "energy_above_that_mixture_meV_per_atom": -49}, "structure": {"cell": {"a": 11.963, "b": 6.936, "c": 8.788, "beta": 100.24}, "sites": [["Ca", "2a", 0, 0, 0], ["Ca", "2a", 0.0966, 0, 0.6746], ["Ca", "2a", 0.3665, 0, 0.3343], ["Ca", "2a", 0.5064, 0, 0.0434], ["Ca", "4b", 0.1226, 0.2413, 0.3493], ["Ca", "4b", 0.2376, 0.2552, 0.0173], ["Ca", "4b", 0.3622, 0.261, 0.6572], ["Nb", "2a", 0.6081, 0, 0.7299], ["Nb", "2a", 0.871, 0, 0.2797], ["N", "2a", 0.1835, 0, 0.1551], ["N", "2a", 0.2468, 0, 0.541], ["N", "2a", 0.5573, 0, 0.5103], ["N", "2a", 0.7035, 0, 0.2029], ["N", "2a", 0.7745, 0, 0.8067], ["N", "2a", 0.9256, 0, 0.4987], ["N", "4b", 0.0487, 0.2764, 0.833], ["N", "4b", 0.4276, 0.2741, 0.1816]], "relaxed_in": "r²SCAN", "before_relaxation": {"source": "a calculated one from the Materials Project", "space_group": "Cm", "cell": {"a": 12.008, "b": 6.96, "c": 8.83, "beta": 100.46}, "sites": [["Ca", "2a", 0, 0, 0], ["Ca", "2a", 0.0958, 0, 0.6736], ["Ca", "2a", 0.368, 0, 0.3352], ["Ca", "2a", 0.5066, 0, 0.0434], ["Ca", "4b", 0.1242, 0.2413, 0.3484], ["Ca", "4b", 0.2378, 0.2548, 0.0171], ["Ca", "4b", 0.3609, 0.2614, 0.6584], ["Nb", "2a", 0.608, 0, 0.73], ["Nb", "2a", 0.8713, 0, 0.2796], ["N", "2a", 0.1841, 0, 0.1558], ["N", "2a", 0.2466, 0, 0.541], ["N", "2a", 0.5592, 0, 0.5089], ["N", "2a", 0.7033, 0, 0.2014], ["N", "2a", 0.7751, 0, 0.8091], ["N", "2a", 0.9235, 0, 0.5002], ["N", "4b", 0.0481, 0.2751, 0.833], ["N", "4b", 0.4286, 0.2728, 0.1817]]}}, "notes_on_the_results": {"notes": ["Through its 4 to 6 N, each Ca shares edges with 3 to 11 Ca and 0 to 2 Nb, and corners with 3 to 9 Ca (Ca–N–Ca 86 to 175°) and 0 to 3 Nb. Through its 4 N, each Nb shares edges with 3 Ca, and corners with 12 Ca.", "The crystal lies 18 meV per atom above another structure of this formula, one built by analogy with a form of Sr₅NbN₅, in space group Pbcm. That structure has a formation energy of −1.271 eV per atom and 16.2 Å³ per atom, and is listed with 44 atoms in its primitive cell. On its own mesh of k-points, that structure's gap is 2.0 eV in r²SCAN.", "No moments survive from a start with parallel spins.", "The band gap is indirect, from the zone-boundary point k = (0, 0, 0.5) to Γ. The least direct gap lies at Γ. Here k is in the reciprocal axes of the conventional cell.", "At its size, the gap in r²SCAN is typically 20 to 40% too narrow, by our tests, and can be under half the real one."]}, "run_times": {"relaxation_and_ground_state": ["The learned potential PET-MAD, first guess at the structure, which DFT may not use (22 atoms): 20 s on 4 vCPUs (AMD EPYC).", "r²SCAN single point (22 atoms, 30 k-points, spin-polarised): 41 s on 4 vCPUs (AMD EPYC).", "r²SCAN single point (22 atoms, 128 k-points): 18 s on 16 vCPUs (AMD EPYC).", "r²SCAN relaxation (22 atoms, 60 k-points, 5 steps): 21 s on 16 vCPUs (AMD EPYC).", "r²SCAN single point with band energies (22 atoms, 30 k-points, bands at 61 k-points): 22 s on 16 vCPUs (AMD EPYC).", "r²SCAN single point with band energies (22 atoms, 30 k-points, bands at 11 k-points): 32 s on 4 vCPUs (AMD EPYC).", "Together these used 22 vCPU-minutes."]}}